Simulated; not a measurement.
{"formula": "Sr2Rh4Sn3As", "space_group": "P-4m2", "property": "plasma frequency and Fermi velocity", "method": {"name": "r²SCAN", "program": "The DFT code and BoltzTraP2 26.3.1", "known_error": "In our tests on 28 metals, its plasma frequencies missed the measured ones by 13% in the median and were mostly too high, most of all in the magnets Fe and FeSn, at 1.7 and 2.6 times the measured."}, "notes": ["BoltzTraP2 interpolated the bands from 252 irreducible k-points. The sums over the Fermi surface are at 300 K, without spin–orbit coupling. The plasma frequency is Drude's, unscreened. All electrons are taken to have one mean free path λ, which isn't calculated. Correlations that make electrons heavier are left out."], "values": {"plasma_frequency_eV": 3.56, "rms_fermi_velocity_1e5_m_per_s": 4.66, "resistivity_times_mean_free_path_1e-16_ohm_m2": 19.9, "lowest_plasma_frequency_eV": 2.14, "highest_plasma_frequency_eV": 4.09, "resistivity_times_mean_free_path_along_best_axis_1e-16_ohm_m2": 15.1, "resistivity_times_mean_free_path_along_worst_axis_1e-16_ohm_m2": 54.3}, "structure": {"cell": {"a": 4.535, "c": 10.43}, "sites": [["Sr", "2g", 0, 0.5, 0.254], ["Rh", "1a", 0, 0, 0], ["Rh", "1b", 0.5, 0.5, 0], ["Rh", "2g", 0, 0.5, 0.617], ["Sn", "1c", 0.5, 0.5, 0.5], ["Sn", "2g", 0, 0.5, 0.871], ["As", "1d", 0, 0, 0.5]], "relaxed_in": "r²SCAN", "starting_structure": "a calculated one from the Alexandria database"}, "ground_state": {"method": "r²SCAN", "program": "dft", "energy_above_hull_meV_per_atom": 51, "magnetic_order": "none"}, "notes_on_the_results": {"notes": ["The plasma frequency is 4.09 eV in the ab plane and 2.14 along c, with a root mean square of 3.56. On their own k-mesh, these sums have 0.48 states per eV and atom at the Fermi level.", "The resistivity times λ is 15.1 × 10⁻¹⁶ Ω m² in the ab plane and 54.3 along c, with a harmonic mean of 19.9."]}, "run_times": {"this_property": ["r²SCAN single point with band energies (10 atoms, 216 k-points, bands at 50 k-points): 25 s on 4 vCPUs (AMD EPYC).", "r²SCAN single point with band energies, 4 runs (10 atoms, 216 k-points): from 15 s (bands at 105 k-points) to 37 s (bands at 320 k-points) on 16 vCPUs (AMD EPYC), summing to 1.9 min.", "BoltzTraP2, band interpolation and Boltzmann transport, 3 runs (10 atoms, 11 bands): from 7 s (50 irreducible k-points) to 11 s (252 irreducible k-points) on 4 vCPUs (AMD EPYC), summing to 26 s.", "Together these used 35 vCPU-minutes."]}}